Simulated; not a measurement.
{"fragment": "CH3CNHCH3", "formula": "C3H7N", "face": "Rh(111)", "about": "Part of a network of reactions for the thermal atomic layer deposition of Rh on itself. The slab was cut from the crystal at rev-vdW-DF2's lattice (a = 3.811 Å), and is 6.6 Å thick, with its lowest 50% of atoms held. In rev-vdW-DF2's tests of this slab with Cl, CO and an adatom, a finer k-mesh than the energies' moved an energy of adsorption by up to 0.01 eV (0.6%), a wider cell (where the site was the same) by 0.04 eV (2.1%), and more held layers by 0.06 eV (3.0%), where the percentages are of those energies' mean size. The clean slab has no moment in rev-vdW-DF2, but r²SCAN+rVV10 has a magnetic state that is 3 meV an atom lower, which isn't used.", "method": "Plane-wave PAW DFT. rev-vdW-DF2 made the structures and vibrations, from starts that learned potentials proposed, and r²SCAN+rVV10, optB88-vdW and RPBE are single points on those structures. optB88-vdW is close kin to rev-vdW-DF2, so their agreement shows little, and RPBE has no dispersion, so it binds large fragments too weakly. A star marks what is adsorbed. Each fragment is alone in its cell on a clean face, where a film that grows is crowded and rough. Energies are electronic, with no zero-point energy unless they say so. The slab is Rh64, with its lowest 32 atoms held, in a cell of 1.01 nm² by 25 Å, with a dipole correction. Its k-mesh is 2×2 shifted for structures and 3×3 shifted for energies, which are extrapolated from a Gaussian smearing of 0.2 eV. Each energy had a search for lower electronic states. rev-vdW-DF2's also tested for a magnet, and the other methods have spin only where it found one. Free molecules and solids were relaxed in rev-vdW-DF2 too, in cells and meshes of their own, and each method has one cutoff for them and the slab. Atoms count as bonded within 1.22 times the sum of their covalent radii plus 0.1 Å, and hollows of different stacking aren't told apart. Wavenumbers are with the slab held still, so by the reduced mass the stretch of a bond to one of its atoms is too low, by up to about half where that atom is much the lighter.", "search": "The learned potential PET-MAD relaxed 112 starts, which were made by docking it at random sites. It then tried 64 changes to the lowest. Another learned potential relaxed 144 more starts. DFT relaxed 2 of the proposed structures.", "known_errors": ["Against 9 binding energies of H, O and small molecules on Ru, Rh and Ir, derived from measurements, the mean absolute error was 0.33 eV (29% of the mean size) in rev-vdW-DF2, 0.49 (43%) in r²SCAN+rVV10, 0.33 (29%) in optB88-vdW and 0.29 (25%) in RPBE. In rev-vdW-DF2, all of them were too strong. RPBE's error is mostly that of NH₃ and two alkanes, which it binds too weakly or not at all. In rev-vdW-DF2, 7 differences between them of over 0.2 eV (0.61 on average) were 25% off, and 100% had the right sign. So rev-vdW-DF2 missed our pass mark (0.2 eV and 25%, with differences under 50% off and 85% right in sign). Trends between faces are barely tested. No measured case had a halogen, a precursor or a large ligand, or was on Mo or a compound.", "A random 75 early fragments were searched again, about three times as hard and from another seed. In rev-vdW-DF2 that found a state over 0.1 eV lower (3% of a mean formation energy) in 6 of them, by at most 0.8 eV. The larger ones among them had had about 50 to 65 starts on PET-MAD, where later ones have 112."], "formation_energy_eV": {"reaction": "3 CH4(g) + NH3(g) → CH3CNHCH3* + 4 H2(g)", "rev-vdW-DF2": 1.63, "r²SCAN+rVV10": 1.78, "optB88-vdW": 1.64, "RPBE": 3.31, "range": "1.68 eV, 80% of their mean size (0.15 eV without RPBE)", "signs": "agree"}, "in_rev-vdW-DF2": {"bonded": "C to 2 Rh; N to 1 Rh", "bonds_to_the_slab_Å": {"C5–Rh(s)": [2.05, 2.05], "N6–Rh(s)": [2.11]}, "own_bonds_Å": {"C1–C5": 1.51, "C5–N6": 1.48, "N6–C8": 1.48}, "bader_charge_e": -0.04, "bader_charges_e": {"C1": 0.02, "C5": 0.08, "N6": -0.93, "C8": 0.29}, "work_function_eV": {"clean": 5.43, "with_it": 4.35}, "d_band_centre_of_the_bonded_atoms_when_clean_eV": -1.77, "largest_move_of_a_slab_atom_Å": 0.12, "wavenumbers_cm-1": "103 130 132 203 212 244 270 307 384 485 565 792 891 953 981 1046 1053 1107 1124 1334 1338 1378 1393 1402 1424 1436 2882 2924 2948 2961 2993 3037 3279", "poses_and_their_eV_above_it_on_the_structures_mesh": [["C to 2 Rh; N to 1 Rh", 0.0], ["C to 1 Rh", 0.34]], "structure_Å": "C1 0.00 0.00 2.82; H2 -0.26 -0.85 3.48; H3 -0.94 0.46 2.48; H4 0.54 0.75 3.42; C5 0.84 -0.47 1.65; N6 2.05 -1.21 2.05; H7 1.79 -2.14 2.41; C8 2.98 -0.54 2.99; H9 2.51 -0.45 3.99; H10 3.22 0.45 2.60; H11 3.90 -1.14 3.07; Rh(s) -0.03 -1.50 0.11; Rh(s) 1.30 0.81 0.12; Rh(s) 2.70 -1.53 0.07"}, "run_times": ["a search for a fragment's poses with the learned potential PET-MAD (75 atoms): 415 s on 16 vCPUs (Intel Xeon).", "relaxations with a learned potential, and not DFT (75 atoms): 23 s on one shared H100.", "rev-vdW-DF2 relaxation of a slab, 3 runs (64 to 75 atoms): 27 to 174 s each on 16 vCPUs (AMD EPYC).", "rev-vdW-DF2 single point on a slab, with a search for lower electronic states, 3 runs (64 to 75 atoms): 18 to 298 s each on 16 vCPUs (AMD EPYC).", "r²SCAN+rVV10 single point on a slab, with a search for lower electronic states, 2 runs (64 to 75 atoms): 101 to 170 s each on 16 vCPUs (AMD EPYC).", "optB88-vdW single point on a slab, with a search for lower electronic states, 2 runs (64 to 75 atoms): 40 to 56 s each on 16 vCPUs (AMD EPYC).", "RPBE single point on a slab, with a search for lower electronic states, 2 runs (64 to 75 atoms): 29 to 133 s each on 16 vCPUs (AMD EPYC, Intel Xeon).", "rev-vdW-DF2 force constants of an adsorbate by finite differences in the DFT code, 2 runs (75 atoms): 520 to 739 s each on 16 vCPUs (AMD EPYC, Intel Xeon)."]}